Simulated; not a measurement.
{"material": "amorphous Si₆₂Y₃₈ oxide", "family": "silicate glasses and oxynitrides", "design": {"base": "Si", "second": "Y", "second_percent": 38, "third": null, "third_percent": 0, "fourth": null, "fourth_percent": 0, "nitrogen": 0}, "nominal_atomic_percent": {"O": 64.41, "Si": 22.06, "Y": 13.52}, "method": "The learned potential PET-MAD-S 1.6 cooled 6 melts of about 103 atoms (starting temperature 3700 to 4300 K) at 80 to 94 K/ps, with its pressure corrected to DFT's, to 45% of their starting temperature, and then to 300 K in a few ps. r²SCAN+rVV10 then relaxed each glass's atoms and volume at 0 K. Springs kept the hot anions from pairing. So fast a quench leaves more disorder than a real glass has, and the composition may really crystallise or unmix. VASP then calculated the cells in r²SCAN+rVV10 at one k-point, without spin. A cell counts as relaxed if no force is over 0.15 eV/Å. A learned potential proposes how the ions follow a strain or a field, and directions in which it slides are pinned. That can leave one cell's modulus a fifth too high. The moduli are Voigt's averages, an upper bound. Neighbours are counted within 1.32 times the cation's usual distance to its three nearest anions, and their means are over the cations. The mean bond length averages each kind of bond's median. The formation energy is from the elements' crystals and molecules, whose runs had their own cutoff and k-meshes, with no correction. The electrons' responses are plain r²SCAN's. The spectrum is of independent electrons on a finer mesh, with the empty bands raised by HSE06's shift. Tauc's line is fitted where α is 30,000 to 200,000 per cm, and no gap is given where it ends well below the cells' lowest transitions. The index is at 633 nm, from ε∞ in a finite field, with that spectrum's dispersion.", "check_against_measurements": {"summary": "Against measurements on dense films and bulk glasses of oxides and oxynitrides, this method's mean error, and its root-mean-square error in a change, were: density 1% low and 5% (45 cases); Young's modulus 18% low and 21% (29 cases); index 1% high and 3% (34 cases); dielectric constant κ 3% low and 37% (76 cases); Tauc gap 13% low and 23% (31 cases, and 1 with no value). Over amorphous materials of all sorts, they were 1% high and 2% for 50 bond lengths, and 1% high and 13% for 53 coordination numbers. No formation energy or thermal conductivity was compared.", "properties": {"density": {"bar": "met", "least_change_taken_as_resolved": "12%"}, "Young's modulus": {"bar": "missed, with an error in a change of 21% (23% among films), against a bar of 11% and 64% for predicting no change", "least_change_taken_as_resolved": "26%"}, "refractive index": {"bar": "missed, with an error in a change of 4.1% among films, against a bar of 3.5% and 19% for predicting no change", "least_change_taken_as_resolved": "7%"}, "dielectric constant κ": {"bar": "missed, with an error in a change of 37% (45% among films), against a bar of 15% and 90% for predicting no change", "least_change_taken_as_resolved": "57%"}, "Tauc gap": {"bar": "missed, with an error in a change of 23%, against a bar of 9% and 39% for predicting no change", "least_change_taken_as_resolved": "26%"}, "mean bond length": {"bar": "missed, with an error in a change of 2.7% among films, against a bar of 2% and 22% for predicting no change", "least_change_taken_as_resolved": "4%"}, "mean coordination number": {"bar": "missed, with an error in a change of 13% (15% among films), against a bar of 10% and 69% for predicting no change", "least_change_taken_as_resolved": "17%"}}}, "density_g_per_cm3": {"mean": 3.533, "standard_error": 0.029, "cells": 6}, "youngs_modulus_gpa": {"mean": 82.54, "standard_error": 3.854, "cells": 6}, "refractive_index": {"mean": 1.689, "standard_error": 0.008, "cells": 4}, "static_dielectric_constant": {"mean": 8.674, "standard_error": 0.397, "cells": 4}, "tauc_gap_ev": {"mean": 6.443, "standard_error": 0.061, "cells": 4}, "mean_coordination": {"mean": 4.955, "standard_error": 0.062, "cells": 6}, "mean_bond_length_angstrom": {"mean": 1.97, "standard_error": 0.008, "cells": 6}, "formation_energy_ev_per_atom": {"mean": -3.308, "standard_error": 0.004, "cells": 6}, "reuss_lower_bound_on_youngs_modulus_gpa": 65.244, "neighbours": {"O": {"Si": {"number": 1.374, "median_distance_angstrom": 1.629}, "Y": {"number": 1.364, "median_distance_angstrom": 2.314}}, "Si": {"O": {"number": 4.022, "median_distance_angstrom": 1.629}}, "Y": {"O": {"number": 6.464, "median_distance_angstrom": 2.314}}}, "spectrum": {"note": "Near and below the gap it includes the defect states that so fast a quench leaves.", "photon_energy_ev": [5.4, 5.9, 6.4, 6.9, 7.4, 7.9, 8.4, 8.9, 9.4], "epsilon_2": [0.0, 0.004, 0.043, 0.143, 0.42, 0.935, 1.554, 2.193, 2.532]}, "notes_on_the_results": {"remarks": ["HSE06's highest filled and lowest empty levels at Γ, which may be a defect's, lie 5.74, 5.88, 5.42, 5.65 eV apart in the cells. It puts the six levels on each side of the gap 1.17 eV further apart, on average, than r²SCAN does.", "Tauc's line is fitted to the cells' mean r²SCAN spectrum of independent electrons, raised by that much, where α is 30,000 to 200,000 cm⁻¹. α first reaches 10,000 cm⁻¹ at 6.50 eV and 100,000 cm⁻¹ at 7.55 eV.", "The cells' own indices are 1.694, 1.679, 1.672, 1.709, and those cells' mean density is 3.518 g/cm³."]}, "run_times": ["melt and quench on the learned potential PET-MAD-S 1.6 (with VASP's single points, to correct its pressure), 6 runs (101 to 104 atoms): 5,848 to 7,260 s each on 4 vCPUs (AMD EPYC).", "r²SCAN+rVV10 relaxation in VASP, 6 runs (101 to 104 atoms): 310 to 697 s each on 16 vCPUs (AMD EPYC, Intel Xeon).", "r²SCAN response to a field in VASP, 4 runs (101 to 104 atoms): 785 to 3,146 s each on 16 vCPUs (AMD EPYC, Intel Xeon).", "r²SCAN+rVV10 force constants in VASP, 4 runs (101 to 104 atoms): 428 to 720 s each on 16 vCPUs (AMD EPYC, Intel Xeon).", "r²SCAN+rVV10 elastic constants in VASP, 6 runs (101 to 104 atoms): 620 to 1,858 s each on 16 vCPUs (AMD EPYC, Intel Xeon).", "HSE06 levels in VASP, 4 runs (101 to 104 atoms): 179 to 413 s each on 16 vCPUs (AMD EPYC, Intel Xeon).", "r²SCAN optical spectrum in VASP, 4 runs (101 to 104 atoms): 602 to 915 s each on 16 vCPUs (AMD EPYC, Intel Xeon).", "r²SCAN response to a field in VASP (again, by damped steps, as the Born charges had missed their sum rule) (104 atoms): 1,609 s on 16 vCPUs (Intel Xeon)."]}